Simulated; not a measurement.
{"formula": "Zn7In", "space_group": "Fm-3m", "property": "relaxed structure and formation energy", "method": {"name": "r²SCAN", "program": "dft", "known_error": "On alloys and other crystals with few anions or none in our tests, it missed measured formation enthalpies by 0.05 eV per atom and volumes by 1.5% on average. Its competing phases and elements may have used any of our builds. Put on one zero, their energies agreed within 0.13 meV per atom in nine of ten, but about one magnetic run in fifty ended in another state."}, "notes": ["A learned potential took the relaxation's first steps, and DFT finished it. No distortion of lower symmetry was looked for, except any that an order of spins or orbitals brings, so the crystal may be unstable against one.", "The hull is built from a list of measured and predicted phases of these elements, in the same method. Most of those were relaxed by a learned potential and then loosely by DFT, which in a few left the potential's cell as it was.", "The states at the Fermi level are averaged over about 0.1 eV.", "A label such as Zn1 counts that element's sites, in the structure's order.", "The formation energy is relative to hcp Zn and tetragonal In.", "Our list of phases has no other structure of this formula, so none was compared."], "values": {"formation_energy_eV_per_atom": 0.1, "energy_above_hull_meV_per_atom": 102, "cohesive_energy_eV_per_atom": 1.49, "band_gap_eV": 0.0, "states_at_fermi_level_per_eV_per_atom": 0.31, "unenhanced_sommerfeld_coefficient_mJ_per_K2_per_mol_of_atoms": 0.74, "density_g_per_cm3": 7.51, "volume_Å3_per_atom": 15.82, "magnetic_order": "none", "dimensions_of_bonding": 3, "is_polar": false, "nearest_neighbours_Å": {"Zn–In": 2.82, "Zn–Zn": 2.82}, "neighbours": {"Zn1": "12 Zn at 2.82 Å [cuboctahedron]", "Zn2": "10 Zn at 2.82 Å and 2 In at 2.82 Å [cuboctahedron]", "In": "12 Zn at 2.82 Å [cuboctahedron]"}, "lowest_mixture_of_other_formulas": [{"formula": "Zn", "share_of_atoms": 0.812}, {"formula": "ZnIn2", "space_group": "Fm-3m", "share_of_atoms": 0.188, "formation_energy_eV_per_atom": -0.011, "structure_is_from": "Alexandria"}], "energy_above_that_mixture_meV_per_atom": 102}, "structure": {"cell": {"a": 7.97}, "sites": [["Zn", "4a", 0, 0, 0], ["Zn", "24d", 0, 0.25, 0.25], ["In", "4b", 0.5, 0.5, 0.5]], "relaxed_in": "r²SCAN", "before_relaxation": {"source": "a calculated one from the Alexandria database", "space_group": "Fm-3m", "cell": {"a": 8.112}, "sites": [["Zn", "4a", 0, 0, 0], ["Zn", "24d", 0, 0.25, 0.25], ["In", "4b", 0.5, 0.5, 0.5]]}}, "notes_on_the_results": {"notes": ["No lower state came from starting with parallel spins."]}, "run_times": {"relaxation_and_ground_state": ["The learned potential PET-MAD, first guess at the structure, which DFT may not use (8 atoms): 11 s on 4 vCPUs (AMD EPYC).", "r²SCAN single point, 5 runs (8 atoms): from 6 s (7×7×7 k-mesh, light settings) to 8 s (7×7×7 k-mesh, spin-polarised, light settings) on 4 vCPUs (Intel Xeon), summing to 35 s.", "r²SCAN relaxation (8 atoms, 7×7×7 k-mesh, 5 steps): 8 s on 4 vCPUs (Intel Xeon).", "r²SCAN single point with band energies (8 atoms, 7×7×7 k-mesh, bands at 72 k-points): 6 s on 4 vCPUs (AMD EPYC).", "Together these used 4.0 vCPU-minutes."]}}